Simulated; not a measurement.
{"title": "On ScF₃(100) at its fivefold site, one Sc atom takes 3 OiPr in exchange for the surface's halide", "sort": "ligand exchange", "process": "A model of a step in thermal atomic layer etching. Materials and reagents are varied systematically, so this pair needn't be a known or workable etch.", "surface": "ScF₃(100) at its fivefold site. The reacting atom is one of the top Sc atoms, chosen for its low coordination. It starts with 5 F as neighbours, of which no F is terminal.", "notation": "Each energy is that of its equation's right side less the left, so it's negative where energy is released. What isn't in square brackets is a gas. OiPr is isopropoxide.", "series": [{"series": "On fluorides and fluorinated surfaces, a metal atom takes 3 OiPr in exchange for the surface's halide", "what_changes": "the surface", "here": "ScF₃(100) at its fivefold site"}, {"series": "On ScF₃(100) at its fivefold site, one Sc atom takes 3 of an anionic ligand in exchange for the surface's halide", "what_changes": "the ligand", "here": "OiPr"}, {"series": "On ScF₃(100) at its fivefold site, one Sc atom takes one OiPr after another", "what_changes": "their number", "here": 3}, {"series": "On fluorides and fluorinated surfaces, a metal atom takes as many OiPr as its valence", "what_changes": "the surface", "here": "ScF₃(100) at its fivefold site"}], "method": {"slab": "The slab was cut from the crystal, at r²SCAN+rVV10's lattice, as a stoichiometric and nonpolar one whose ending the learned potential PET-MAD chose. Both its sides were relaxed in r²SCAN+rVV10 before its lowest atoms were held. For this record DFT relaxed all but the 35 held atoms of the slab's 120 (Sc₃₀F₉₀), in a periodic cell of 12.72 by 12.72 Å at 90° (1.62 nm²) that is 32.5 Å high.", "dft": "Plane-wave PAW DFT in our DFT code, with a cutoff of 570 eV (around which the plane waves fade out), the Γ point alone, Gaussian smearing of 0.02 eV and a dipole correction. Each gas is one molecule in a box, at the same cutoff. Structures were converged on r²SCAN+rVV10's own forces, to 0.03 eV/Å unless a doubt says otherwise, by our optimiser, in which a learned potential only chooses the next point. Each energy is then a single point with a search for lower electronic states, magnetic ones included. The values in HSE06-D3(BJ), rev-vdW-DF2, RPBE and ωB97M-V are such single points on r²SCAN+rVV10's structures, and not those methods' own minima or saddles. RPBE has no dispersion term, so can put a state that dispersion binds, as it does a large adsorbed molecule, far too high. The values on a finer k-mesh are single points on the same structures.", "search": "Each changed surface was searched with the potential PET-MAD-S 1.6, learned from r²SCAN without spin, with D3(BJ) added, in 432 to 576 relaxations from random starts, short hot dynamics, ligands placed anew and hops of anions. Only forms in which every ligand is whole and bonded to the reacting atom, and no other metal atom has moved by over 1.6 Å, were counted. Those counts include a deeper search, from new starts and with more moves of anions, for the surface with 2 OiPr on its Sc atom and 2 F fewer, the surface with 3 OiPr on its Sc atom and 3 F fewer and the surface without its Sc atom and 3 F. The vacancy was also searched without the limit on moves. More starts were then made from these states' forms and their relatives' (with other ligands, or more or fewer, on this slab or a like one), and most were first relaxed and ranked with a second learned potential. Such a start led DFT to the given form of [the surface without its Sc atom and 3 F] and [the surface without its Sc atom and 3 F, with its other metal atoms free to change sites]. This record's counts and times leave out that ranking, and the starts that weren't kept. Molecules' shapes and spins were searched with the learned potential OrbMol-v2. DFT relaxed the lowest one or few of each, and its own lowest is given. A lower form may exist.", "crystal": "The bulk crystal is ScF₃ in the space group Pm-3m, relaxed in r²SCAN+rVV10, with a 5×5×5 mesh of k-points."}, "known_errors": ["This sort missed our check against the temperatures at which chlorosilanes and TiCl₄ begin to etch fluoride powders, which tests only an order. Over 17 cases, the energy of an atom's whole removal from one flat face in r²SCAN+rVV10 put 28 of 38 like pairs (74%) in the measured order, where the mark was 75% and chance gives 50%. Those cases rest on seven slabs, and no other ligand or sort of surface was tested.", "A search with twice the effort and another seed led DFT to a form of one of the changed surfaces over 0.1 eV lower in 11 of 46 repeated cases (by up to 1.33 eV). Those repeats were made without any deeper search. On halides, slabs with 1.5 to 2.1 times the atoms changed 12 cases' energies by 0.076 eV on average (2.1% of their mean size), and by at most 0.22. VASP, on the same structures and where it found the same total moments, changed 26 cases' energies by 0.035 eV on average (1.3% of their mean size), and by at most 0.18. A finer k-mesh changed 24 cases' energies by 0.007 eV on average (0.2% of their mean size), and by at most 0.08.", "With two or more ligands on the atom, one search alone can miss a far lower form. ", "Molecules and crystals passed our check of the changes between like cases, against measured or tabulated enthalpies, which include the vibrations that these energies lack. r²SCAN+rVV10's mean errors, with their shares of the enthalpies' mean size, were 0.17 eV (5%) for 19 sublimations of halides, 0.10 eV (9%) for 13 gaseous dimers and adducts, 0.31 eV (33%) for 9 gas reactions that each exchange two to four F for Cl (half of it from InF₃ alone) and 0.33 eV (35%) for 4 reactions that form gaseous acetylacetonates. In the first two groups its values mostly lie above the enthalpies. On r²SCAN+rVV10's structures the four shares were 4, 8, 50 and 52% in HSE06-D3(BJ); 11, 10, 39 and 46% in rev-vdW-DF2; 43, 42, 41 and 53% in RPBE; 4, 5, 35 and 24% in ωB97M-V.", "Energies are electronic ones, extrapolated to no smearing, with no zero-point, thermal or entropy terms and no spin–orbit coupling. They hold for this slab and coverage, and the slab's size wasn't varied for this case.", "These are differences between minima. No barrier was calculated, nor any decomposition of the ligands, and each gas is the one written molecule, though some would condense or form larger ones."], "doubts": ["Some of these results are doubtful; see the notes after them."], "values": [{"quantity": "energy to take up the last ligand from its acid", "definition": "[the surface with 2 OiPr on its Sc atom and 2 F fewer] + iPrOH → [the surface with 3 OiPr on its Sc atom and 3 F fewer] + HF", "eV": {"r²SCAN+rVV10": 0.74, "HSE06-D3(BJ)": 0.88, "rev-vdW-DF2": 0.79, "RPBE": 1.67, "ωB97M-V": 0.73, "r²SCAN+rVV10 on a finer k-mesh": 0.74}, "agreement": "The 4 methods with dispersion agree on the sign, and span 0.15 eV, or 20% of r²SCAN+rVV10's value. RPBE, without dispersion, has the same sign as r²SCAN+rVV10."}, {"quantity": "energy for the atom to leave with its ligands", "definition": "[the surface with 3 OiPr on its Sc atom and 3 F fewer] → [the surface without its Sc atom and 3 F] + Sc(OiPr)₃", "eV": {"r²SCAN+rVV10": 5.23, "HSE06-D3(BJ)": 5.34, "rev-vdW-DF2": 4.68, "RPBE": 2.46, "ωB97M-V": 5.28, "r²SCAN+rVV10 on a finer k-mesh": 5.23}, "agreement": "The 4 methods with dispersion agree on the sign, and span 0.66 eV, or 13% of r²SCAN+rVV10's value. RPBE, without dispersion, has the same sign as r²SCAN+rVV10."}, {"quantity": "energy for the atom to leave as its plain halide", "definition": "[the starting surface] → [the surface without its Sc atom and 3 F] + ScF₃", "eV": {"r²SCAN+rVV10": 5.04, "HSE06-D3(BJ)": 5.53, "rev-vdW-DF2": 4.78, "RPBE": 4.57, "ωB97M-V": 5.09, "r²SCAN+rVV10 on a finer k-mesh": 5.05}, "agreement": "The 4 methods with dispersion agree on the sign, and span 0.75 eV, or 15% of r²SCAN+rVV10's value. RPBE, without dispersion, has the same sign as r²SCAN+rVV10."}, {"quantity": "energy of the whole removal from this site", "definition": "[the starting surface] + 3 iPrOH → [the surface without its Sc atom and 3 F] + Sc(OiPr)₃ + 3 HF", "eV": {"r²SCAN+rVV10": 6.65, "HSE06-D3(BJ)": 6.98, "rev-vdW-DF2": 6.3, "RPBE": 6.34, "ωB97M-V": 6.64, "r²SCAN+rVV10 on a finer k-mesh": 6.65}, "agreement": "The 4 methods with dispersion agree on the sign, and span 0.68 eV, or 10% of r²SCAN+rVV10's value. RPBE, without dispersion, has the same sign as r²SCAN+rVV10."}, {"quantity": "energy of the vacancy's healing", "definition": "[the surface without its Sc atom and 3 F] → [the surface without its Sc atom and 3 F, with its other metal atoms free to change sites]", "eV": {"r²SCAN+rVV10": -0.47, "HSE06-D3(BJ)": -0.46, "rev-vdW-DF2": -0.44, "ωB97M-V": -0.5, "r²SCAN+rVV10 on a finer k-mesh": -0.47}}, {"quantity": "energy of the whole removal from the bulk crystal", "definition": "[one Sc atom's share of the bulk crystal] + 3 iPrOH → Sc(OiPr)₃ + 3 HF", "eV": {"r²SCAN+rVV10": 5.37, "HSE06-D3(BJ)": 5.15, "rev-vdW-DF2": 4.79, "RPBE": 4.24, "ωB97M-V": 5.34}, "agreement": "The 4 methods with dispersion agree on the sign, and span 0.58 eV, or 11% of r²SCAN+rVV10's value. RPBE, without dispersion, has the same sign as r²SCAN+rVV10."}], "notes": ["In the search for the surface with 2 OiPr on its Sc atom and 2 F fewer, the learned potential met a form 0.24 eV below its own lowest, in which a ligand was no longer bonded to the reacting atom, and which DFT didn't calculate. That form was passed over, so the state may be metastable.", "In the search for the surface with 3 OiPr on its Sc atom and 3 F fewer, the learned potential met a form 0.68 eV below its own lowest, in which a ligand was no longer bonded to the reacting atom, and which DFT didn't calculate. That form was passed over, so the state may be metastable.", "With 3 OiPr, the Sc atom has moved 3.6 Å from its site, and is already partly removed.", "The energies of leaving and removal are to the vacancy at the atom's own site. Adding the energy of healing gives them once its neighbours have moved. The healed form includes a wider rearrangement of the slab."], "states": {"about": "All of these are r²SCAN+rVV10's, unless a key names another method. An atom's number is its place in the cell, and a bonded neighbour is any atom within about 1.3 times the sum of the covalent radii. A slab's gap and edges are those of the whole thin slab at its k-points, surface states and underside included, so they aren't the material's own. Where a molecule has no bound empty level, its LUMO is a state of its box. The dipole is the whole cell's, and is positive where its positive end is on top. Numbers differ from state to state. Positions are those of the reacting atom, its ligands and their bonded neighbours, or of the atoms around a vacancy, with the vacuum along +z.", "each": [{"state": "the starting surface", "formula": "Sc₃₀F₉₀", "bonded_neighbours_Å": {"Sc23": "F70 1.92, F97 1.98, F98 1.99, F99 1.99, F92 1.99"}, "bonds_that_tie_it_to_the_surface_Å": {"Sc23": [1.92, 1.98, 1.99, 1.99, 1.99]}, "bader_charges_e": {"Sc23": 2.27}, "gap_eV": {"r²SCAN+rVV10": 5.96, "HSE06-D3(BJ)": 7.66}, "band_edges_from_the_vacuum_eV": {"r²SCAN+rVV10": {"highest_filled": -10.08, "lowest_empty": -4.12}, "HSE06-D3(BJ)": {"highest_filled": -11.18, "lowest_empty": -3.52}}, "dipole_e_Å": 0.01, "positions_Å": "Sc23 8.91 1.27 15.91; F70 8.82 1.41 13.99; F92 10.78 0.63 16.08; F97 9.55 3.12 16.28; F98 7.06 1.87 16.30; F99 8.31 -0.61 16.11"}, {"state": "the surface with 2 OiPr on its Sc atom and 2 F fewer", "formula": "Sc₃₀C₆H₁₄O₂F₈₈", "other_starts_relaxed_by_dft_lie_higher_by_eV": [0.0, 0.22, 0.22], "bonded_neighbours_Å": {"Sc23": "F96 2.02, F69 2.03, F97 2.03, F91 2.12, O130 2.17, O119 2.20, H134 2.18, C131 2.66"}, "bonds_that_tie_it_to_the_surface_Å": {"Sc23": [2.02, 2.03, 2.03, 2.12]}, "ligands'_bonds_to_metal_atoms_Å": ["OiPr: O119–Sc23 2.20, O119–Sc30 2.06", "OiPr: O130–Sc23 2.17, O130–Sc26 2.12, C131–Sc23 2.66"], "rise_from_its_starting_place_Å": 0.06, "bader_charges_e": {"Sc23": 2.23, "O119": -1.23, "O130": -1.22, "sum over the ligands": -1.29}, "gap_eV": {"r²SCAN+rVV10": 4.27, "HSE06-D3(BJ)": 5.73}, "dipole_e_Å": 1.0}, {"state": "the surface with 3 OiPr on its Sc atom and 3 F fewer", "formula": "Sc₃₀C₉H₂₁O₃F₈₇", "other_starts_relaxed_by_dft_lie_higher_by_eV": [0.17, 0.21, 0.57, 0.68, 0.82, 1.09], "bonded_neighbours_Å": {"Sc23": "F108 1.85, F96 2.12, F95 2.37, O118 2.07, O140 2.14, O129 2.14"}, "bonds_that_tie_it_to_the_surface_Å": {"Sc23": [2.12, 2.37]}, "ligands'_bonds_to_metal_atoms_Å": ["OiPr: O118–Sc23 2.07, O118–Sc25 2.04", "OiPr: O129–Sc22 2.00, O129–Sc23 2.14", "OiPr: O140–Sc22 2.04, O140–Sc23 2.14"], "rise_from_its_starting_place_Å": 1.96, "bader_charges_e": {"Sc23": 2.16, "O118": -1.24, "O129": -1.24, "O140": -1.26, "sum over the ligands": -1.89}, "gap_eV": {"r²SCAN+rVV10": 3.97, "HSE06-D3(BJ)": 5.42}, "band_edges_from_the_vacuum_eV": {"r²SCAN+rVV10": {"highest_filled": -7.23, "lowest_empty": -3.26}, "HSE06-D3(BJ)": {"highest_filled": -8.05, "lowest_empty": -2.63}}, "dipole_e_Å": 0.81, "positions_Å": "Sc22 10.34 4.90 16.20; Sc23 7.90 4.09 17.87; Sc25 6.27 6.27 15.97; F95 8.14 5.36 15.89; F96 6.40 2.79 17.10; F108 7.97 3.43 19.59; O118 6.51 5.61 17.89; C119 5.75 6.18 18.99; C120 6.71 6.60 20.08; C121 4.72 5.18 19.46; H122 5.24 7.07 18.60; H123 7.20 5.73 20.51; H124 7.47 7.28 19.69; H125 6.17 7.12 20.88; H126 4.04 4.91 18.64; H127 4.12 5.61 20.26; H128 5.21 4.28 19.83; O129 9.66 5.29 18.05; C130 10.31 5.67 19.27; C131 11.18 4.53 19.77; C132 11.11 6.95 19.04; H133 9.53 5.87 20.00; H134 11.98 4.32 19.05; H135 11.65 4.80 20.72; H136 10.58 3.64 19.92; H137 10.45 7.73 18.65; H138 11.53 7.31 19.98; H139 11.94 6.78 18.35; O140 9.34 3.16 16.59; C141 9.20 1.82 16.15; C142 8.84 1.78 14.67; C143 10.49 1.06 16.44; H144 8.39 1.35 16.71; H145 9.70 2.17 14.11; H146 8.62 0.74 14.41; H147 7.97 2.41 14.47; H148 10.73 1.11 17.50; H149 10.37 0.01 16.15; H150 11.30 1.53 15.87"}, {"state": "iPrOH", "formula": "C₃H₈O", "bonded_neighbours_Å": {"H1": "O2 0.96"}, "bader_charges_e": {"H1": 0.55, "O2": -1.11}}, {"state": "HF", "formula": "HF", "bonded_neighbours_Å": {"H1": "F2 0.92"}, "bader_charges_e": {"H1": 0.72, "F2": -0.72}}, {"state": "the surface without its Sc atom and 3 F", "formula": "Sc₂₉F₈₇", "other_starts_relaxed_by_dft_lie_higher_by_eV": [0.4, 0.5, 0.62, 0.79], "bonded_neighbours_Å": {"Sc13": "F39 1.91, F69 2.00, F68 2.00, F70 2.00, F61 2.01", "Sc25": "F100 1.99, F109 2.03, F77 2.04, F90 2.04, F99 2.08, F101 2.21", "Sc23": "F97 2.00, F108 2.01, F95 2.02, F71 2.03, F92 2.11, F96 2.16", "Sc24": "F74 1.98, F98 2.00, F94 2.00, F108 2.13, F97 2.13, F99 2.14", "Sc28": "F86 2.00, F105 2.01, F106 2.03, F89 2.04, F109 2.11, F100 2.14", "F95": "Sc23 2.02, Sc22 2.11", "F90": "Sc25 2.04, Sc29 2.09"}, "gap_eV": {"r²SCAN+rVV10": 5.6, "HSE06-D3(BJ)": 7.32}, "dipole_e_Å": 0.18, "positions_Å": "Sc13 8.92 1.25 11.89; Sc23 7.74 -3.77 15.88; Sc24 6.18 -6.68 15.83; Sc25 3.96 2.60 15.89; Sc28 1.01 4.07 15.81; F90 2.55 1.25 15.30; F95 9.05 -5.18 15.27"}, {"state": "Sc(OiPr)₃", "formula": "ScC₉H₂₁O₃", "bonded_neighbours_Å": {"Sc1": "O24 1.88, O13 1.88, O2 1.88"}, "bader_charges_e": {"Sc1": 2.06, "O2": -1.28, "O13": -1.28, "O24": -1.28}, "homo_lumo_gap_eV": {"r²SCAN+rVV10": 4.04, "HSE06-D3(BJ)": 5.04}, "positions_Å": "Sc1 10.48 10.33 10.43; O2 10.38 11.63 9.07; C3 10.38 12.60 8.07; C4 10.85 13.93 8.64; C5 11.26 12.14 6.91; H6 9.35 12.72 7.69; H7 11.88 13.83 9.01; H8 10.83 14.71 7.87; H9 10.21 14.24 9.46; H10 10.91 11.18 6.52; H11 11.25 12.87 6.09; H12 12.29 12.02 7.25; O13 9.00 9.25 10.82; C14 7.98 8.37 11.21; C15 8.55 7.00 11.51; C16 7.25 8.95 12.42; H17 7.26 8.28 10.38; H18 9.26 7.06 12.34; H19 7.76 6.29 11.78; H20 9.07 6.61 10.63; H21 6.85 9.94 12.19; H22 6.42 8.30 12.72; H23 7.94 9.04 13.26; O24 12.08 10.09 11.39; C25 13.21 9.86 12.19; C26 13.67 11.17 12.82; C27 12.89 8.81 13.25; H28 14.01 9.48 11.54; H29 12.89 11.57 13.47; H30 14.58 11.03 13.40; H31 13.87 11.91 12.04; H32 12.55 7.89 12.77; H33 13.77 8.59 13.85; H34 12.10 9.18 13.91"}, {"state": "ScF₃", "formula": "ScF₃", "bonded_neighbours_Å": {"Sc1": "F3 1.84, F4 1.84, F2 1.84"}, "bader_charges_e": {"Sc1": 2.16, "F4": -0.72}}, {"state": "the surface without its Sc atom and 3 F, with its other metal atoms free to change sites", "formula": "Sc₂₉F₈₇", "other_starts_relaxed_by_dft_lie_higher_by_eV": [0.77, 0.79, 0.99, 1.0, 1.0, 1.1, 1.26], "bonded_neighbours_Å": {"Sc29": "F69 1.92, F96 1.96, F97 2.02, F91 2.02, F95 2.12", "F95": "Sc22 2.11, Sc29 2.12", "F69": "Sc29 1.92, Sc13 2.10", "F97": "Sc29 2.02, Sc23 2.17", "F96": "Sc29 1.96, Sc25 2.12", "F91": "Sc29 2.02, Sc26 2.12", "Sc26": "F81 1.95, F103 2.03, F104 2.04, F98 2.08, F109 2.09, F91 2.12", "Sc21": "F63 1.96, F105 2.04, F93 2.07, F107 2.10, F108 2.10, F92 2.10"}, "gap_eV": {"r²SCAN+rVV10": 5.53, "HSE06-D3(BJ)": 7.13}, "dipole_e_Å": 1.14}]}, "notes_on_the_results": {"doubts": ["In the surface without its Sc atom and 3 F, 3 atoms that lay over 6 Å from the site have moved by over 0.9 Å, so its energy includes a wider rearrangement, and may depend on the cell.", "Against the bulk crystal the vacancy costs 1.28 eV in r²SCAN+rVV10 but 1.83 in HSE06-D3(BJ), so its form may be peculiar to the former."]}, "run_times": ["r²SCAN+rVV10 relaxation in our DFT code, with the learned potential PET-MAD choosing the steps, 26 runs (116 to 150 atoms): 44 to 315 s each on 16 vCPUs (AMD EPYC, AMD EPYC 9755, Intel Xeon).", "r²SCAN+rVV10 single point in our DFT code, with a search for lower electronic states, 31 runs (116 to 150 atoms): 87 to 1,225 s each on 16 vCPUs (AMD EPYC, AMD EPYC 9755, Intel Xeon).", "search for low forms with the learned potential PET-MAD and D3(BJ), 7 runs (116 to 150 atoms): 1,313 to 6,550 s each on 16 vCPUs (AMD EPYC, Intel Xeon).", "search for low forms with the learned potential PET-MAD and D3(BJ), 3 runs (116 to 120 atoms): 1,536 to 3,007 s each on 32 vCPUs (AMD EPYC).", "rev-vdW-DF2 single point in our DFT code, with a search for lower electronic states, 5 runs (116 to 150 atoms): 55 to 125 s each on 16 vCPUs (AMD EPYC, AMD EPYC 9755).", "RPBE single point in our DFT code, with a search for lower electronic states, 5 runs (116 to 150 atoms): 38 to 218 s each on 16 vCPUs (AMD EPYC, AMD EPYC 9755, Intel Xeon).", "HSE06-D3(BJ) single point in our DFT code, with a search for lower electronic states, 4 runs (116 to 150 atoms): 18 to 24 s each on one H100.", "ωB97M-V single point in our DFT code, with a search for lower electronic states (120 atoms): 54 s on one H200.", "HSE06-D3(BJ) single point in our DFT code, with a search for lower electronic states (140 atoms): 833 s on 16 vCPUs (AMD EPYC 9755).", "a run of our DFT code that needed more memory, 2 runs (34 to 140 atoms): 323 to 1,473 s each on 16 vCPUs (AMD EPYC 9755, Intel Xeon Platinum 8488C).", "ωB97M-V single point in our DFT code, with a search for lower electronic states, 4 runs (116 to 150 atoms): 52 to 69 s each on one H100.", "search for a molecule's low forms with the learned potential OrbMol-v2, 4 runs (2 to 34 atoms): 13 to 139 s each on 8 vCPUs (AMD EPYC).", "r²SCAN+rVV10 relaxation of a molecule in our DFT code, with the learned potential OrbMol-v2 choosing the steps, 4 runs (2 to 34 atoms): 12 to 124 s each on 16 vCPUs (AMD EPYC, Intel Xeon).", "r²SCAN+rVV10 single point of a molecule in our DFT code, with a search for lower electronic states, 6 runs (2 to 12 atoms): 27 to 101 s each on 8 vCPUs (AMD EPYC, Intel Xeon).", "rev-vdW-DF2 single point of a molecule in our DFT code, with a search for lower electronic states, 3 runs (2 to 12 atoms): 18 to 24 s each on 8 vCPUs (AMD EPYC).", "RPBE single point of a molecule in our DFT code, with a search for lower electronic states, 3 runs (2 to 12 atoms): 9 to 14 s each on 8 vCPUs (AMD EPYC).", "HSE06-D3(BJ) single point of a molecule in our DFT code, with a search for lower electronic states, 3 runs (2 to 12 atoms): 19 to 32 s each on 8 vCPUs (AMD EPYC).", "a run of our DFT code that needed more memory (12 atoms): 41 s on 8 vCPUs (AMD EPYC).", "ωB97M-V single point of a molecule in our DFT code, with a search for lower electronic states (12 atoms): 16 s on one H200.", "ωB97M-V single point of a molecule in our DFT code, with a search for lower electronic states, 2 runs (2 to 4 atoms): 60 to 66 s each on 8 vCPUs (AMD EPYC).", "r²SCAN+rVV10 single point of a molecule in our DFT code, with a search for lower electronic states, 2 runs (34 atoms): 149 to 207 s each on 16 vCPUs (Intel Xeon, Intel Xeon 6975P-C).", "rev-vdW-DF2 single point of a molecule in our DFT code, with a search for lower electronic states (34 atoms): 143 s on 16 vCPUs (Intel Xeon).", "RPBE single point of a molecule in our DFT code, with a search for lower electronic states (34 atoms): 19 s on 16 vCPUs (AMD EPYC).", "HSE06-D3(BJ) single point of a molecule in our DFT code, with a search for lower electronic states (34 atoms): 75 s on 16 vCPUs (AMD EPYC).", "ωB97M-V single point of a molecule in our DFT code, with a search for lower electronic states (34 atoms): 140 s on 32 vCPUs (AMD EPYC).", "r²SCAN+rVV10 single point of the bulk crystal in our DFT code, with a search for lower electronic states (4 atoms): 5 s on 16 vCPUs (AMD EPYC).", "rev-vdW-DF2 single point of the bulk crystal in our DFT code, with a search for lower electronic states (4 atoms): 4 s on 16 vCPUs (AMD EPYC).", "RPBE single point of the bulk crystal in our DFT code, with a search for lower electronic states (4 atoms): 5 s on 16 vCPUs (AMD EPYC).", "HSE06-D3(BJ) single point of the bulk crystal in our DFT code, with a search for lower electronic states (4 atoms): 13 s on one H200.", "ωB97M-V single point of the bulk crystal in our DFT code, with a search for lower electronic states (4 atoms): 16 s on one H200."]}